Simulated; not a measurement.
{"formula": "BaAu4In", "space_group": "C2/m", "property": "electric field gradients and quadrupole couplings", "method": {"name": "r²SCAN", "program": "dft", "known_error": "These runs use's own PAW data, which differ from the ground state's."}, "notes": ["The gradients are for atoms at rest. Vzz is the tensor's principal value of largest size. A coupling is the size of eQVzz/h, for the isotope's tabulated quadrupole moment Q (Stone, IAEA, INDC(NDS)-0833, 2021). A site's number counts its element's sites in the structure's order.", "Spin–orbit coupling is left out, which can move the gradients at and beside Au and In. In our tests it moved some heavy elements' by next to nothing, and Bi's in Bi₂Se₃ by over half."], "caution": "Some of these results are doubtful; see the notes after them.", "structure": {"cell": {"a": 10.501, "b": 7.629, "c": 7.51, "beta": 107.13}, "sites": [["Ba", "4i", 0.1881, 0, 0.7725], ["Au", "4g", 0, 0.318, 0], ["Au", "4i", 0.1181, 0, 0.1655], ["Au", "8j", 0.1107, 0.2725, 0.4137], ["In", "4i", 0.3893, 0, 0.2776]], "relaxed_in": "r²SCAN", "starting_structure": "a calculated one from the Alexandria database"}, "values": {"sites": {"Ba": {"Vzz_1e21_V_per_m2": -4.68, "asymmetry": 0.48, "isotope": "137Ba", "quadrupole_coupling_size_MHz": 26.7, "highest_NQR_line_MHz": 13.8}, "Au1": {"Vzz_1e21_V_per_m2": 23.6, "asymmetry": 0.87, "Vzz_axis": "along a", "isotope": "197Au", "quadrupole_coupling_size_MHz": 312, "highest_NQR_line_MHz": 175}, "Au2": {"Vzz_1e21_V_per_m2": 19.5, "asymmetry": 0.38, "Vzz_axis": "at 64° to its shortest bond (to In)", "isotope": "197Au", "quadrupole_coupling_size_MHz": 258, "highest_NQR_line_MHz": 132}, "Au3": {"Vzz_1e21_V_per_m2": 24.0, "asymmetry": 0.21, "Vzz_axis": "at 70° to its shortest bond (to Au)", "isotope": "197Au", "quadrupole_coupling_size_MHz": 317, "highest_NQR_line_MHz": 160}, "In": {"Vzz_1e21_V_per_m2": -5.23, "asymmetry": 0.67, "isotope": "115In", "quadrupole_coupling_size_MHz": 97.5, "highest_NQR_line_MHz": 15.7}}}, "ground_state": {"method": "r²SCAN", "program": "dft", "energy_above_hull_meV_per_atom": 40, "magnetic_order": "none"}, "notes_on_the_results": {"notes": ["By Löwdin's projections in the DFT code, Au1's d orbitals hold 9.73 electrons, and dxy + dx²−y² − (dxz + dyz)/2 − dz² is −0.02, with z along the axis of Vzz; Au2's d orbitals hold 9.71 electrons, and dxy + dx²−y² − (dxz + dyz)/2 − dz² is 0.00, with z along the axis of Vzz; Au3's d orbitals hold 9.71 electrons, and dxy + dx²−y² − (dxz + dyz)/2 − dz² is −0.03, with z along the axis of Vzz. These counts move charge from anions to cations, so they compare only between sites with like neighbours, and to about 0.03 electron. A positive imbalance makes Vzz more positive, but uneven p orbitals, which aren't counted, often outweigh it.", "The gradient at Au1, Au2 and Au3 is less sure than the known error says. Those of linear gold(I) were 11 to 38% too small, and those of square-planar gold(III) up to 1.9 mm/s off, most of all where the measured one is near zero.", "At Ba and In, a coarser mesh of k-points may change the gradient by up to a quarter, or by 0.04 × 10²¹ V/m² where it is small.", "Where the asymmetry is near 1, Vzz's sign and axis say little."]}, "run_times": {"this_property": ["r²SCAN single point with electric field gradients (12 atoms, 672 k-points): 34 s on 16 vCPUs (Intel Xeon).", "r²SCAN single point with electric field gradients on a coarser k-mesh as a check (12 atoms, 384 k-points): 99 s on 4 vCPUs (Intel Xeon).", "r²SCAN single point (12 atoms, 384 k-points): 32 s on 16 vCPUs (AMD EPYC).", "Together these used 24 vCPU-minutes."]}}